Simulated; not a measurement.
{"formula": "SrCaSb4", "space_group": "Pm", "property": "Bader charges", "method": {"name": "r²SCAN+rVV10, with Bader's analysis of the density", "program": "our DFT code", "known_error": "In our tests on over 100 crystals, our DFT code's and VASP's mean charges of an element differed by 0.01 e in the median, and by about 0.3 e at most, in perchlorates, where our DFT code's match a calculation with all the electrons."}, "notes": ["Sites are numbered by element in the order of the structure's list, and are given only where an element's atoms differ by 0.05 e or more.", "A Bader charge is not an oxidation state: in a salt it's usually smaller, and in an alloy it also counts how the atoms share the space.", "Our own script averages the atoms' charges, and gives any maximum of the density on a bond between two like atoms of a non-metal or metalloid to those atoms.", "Electrons between the atoms, as in an electride, count as an atom's unless the density has a maximum there.", "The values leave out spin–orbit coupling."], "structure": {"cell": {"a": 4.805, "b": 4.25, "c": 9.224, "beta": 105.08}, "sites": [["Sr", "1a", 0, 0, 0], ["Ca", "1b", 0.1331, 0.5, 0.4299], ["Sb", "1a", 0.3661, 0, 0.7243], ["Sb", "1a", 0.597, 0, 0.3413], ["Sb", "1b", 0.5558, 0.5, 0.1175], ["Sb", "1b", 0.7552, 0.5, 0.6875]], "relaxed_in": "r²SCAN+rVV10", "starting_structure": "a calculated one from the Open Quantum Materials Database"}, "values": {"mean_charges_e": {"Sr": 1.38, "Ca": 1.4, "Sb": -0.69}, "charges_of_unlike_sites_e": {"Sb1": -0.58, "Sb2": -0.73, "Sb3": -0.89, "Sb4": -0.58}, "mean_basin_volumes_Å3": {"Sr": 20.1, "Ca": 15.0, "Sb": 36.7}}, "ground_state": {"method": "r²SCAN+rVV10", "program": "our DFT code", "energy_above_hull_meV_per_atom": 3, "magnetic_order": "none"}, "run_times": {"this_property": ["Our DFT code, r²SCAN+rVV10 single point with Bader charges (6 atoms, 480 k-points): 16 s on 16 vCPUs (AMD EPYC)."]}}